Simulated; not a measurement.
{"formula": "Ba3Ir4In4", "space_group": "I-43m", "property": "relaxed structure and formation energy", "method": {"name": "r²SCAN", "program": "dft", "known_error": "On alloys and other crystals with few anions or none in our tests, it missed measured formation enthalpies by 0.05 eV per atom and volumes by 1.5% on average. Its competing phases and elements may have used any of our builds. Put on one zero, their energies agreed within 0.13 meV per atom in nine of ten, but about one magnetic run in fifty ended in another state."}, "notes": ["A learned potential took the relaxation's first steps, and DFT finished it. No distortion of lower symmetry was looked for, except any that an order of spins or orbitals brings, so the crystal may be unstable against one.", "The values with spin–orbit coupling rest on a further run, with no atom moved. All the others leave it out.", "The hull is built from a list of measured and predicted phases of these elements, in the same method. Most of those were relaxed by a learned potential and then loosely by DFT, which in a few left the potential's cell as it was.", "In our tests the cohesive energies of 22 transition metals missed by 0.4 eV per atom on average, and a compound carries its elements' errors in proportion.", "The states at the Fermi level are averaged over about 0.1 eV.", "The formation energy is relative to bcc Ba, fcc Ir and tetragonal In.", "Our list of phases has no other structure of this formula, so none was compared."], "caution": "Some of these results are doubtful; see the notes after them.", "structure": {"cell": {"a": 8.29}, "sites": [["Ba", "6b", 0, 0.5, 0.5], ["Ir", "8c", 0.1156, 0.1156, 0.1156], ["In", "8c", 0.2998, 0.2998, 0.2998]], "relaxed_in": "r²SCAN", "before_relaxation": {"source": "a calculated one, made by putting other elements into a structure from the Materials Project or the Crystallography Open Database and relaxing it with the learned potential PET-OMat", "space_group": "I-43m", "cell": {"a": 8.359}, "sites": [["Ba", "6b", 0, 0.5, 0.5], ["Ir", "8c", 0.1155, 0.1155, 0.1155], ["In", "8c", 0.2998, 0.2998, 0.2998]]}}, "values": {"formation_energy_eV_per_atom": -0.426, "energy_above_hull_meV_per_atom": 39, "cohesive_energy_eV_per_atom": 4.44, "band_gap_eV": 0.0, "states_at_fermi_level_per_eV_per_atom": 0.9, "unenhanced_sommerfeld_coefficient_mJ_per_K2_per_mol_of_atoms": 2.12, "density_g_per_cm3": 9.56, "volume_Å3_per_atom": 25.9, "magnetic_order": "none", "formation_energy_with_spin_orbit_eV_per_atom": -0.428, "band_gap_with_spin_orbit_eV": 0.0, "states_at_fermi_level_with_spin_orbit_per_eV_per_atom": 0.74, "dimensions_of_bonding": 3, "is_polar": false, "nearest_neighbours_Å": {"Ir–In": 2.64, "Ba–In": 3.42}, "neighbours": {"Ba": "8 In (4 at 3.42 and 4 at 3.89 Å), 4 Ir at 3.46 Å and 4 Ba at 4.14 Å", "Ir": "4 In (1 at 2.64 and 3 at 2.80 Å), 3 Ir at 2.71 Å and 3 Ba at 3.46 Å", "In": "4 Ir (1 at 2.64 and 3 at 2.80 Å) and 6 Ba (3 at 3.42 and 3 at 3.89 Å)"}, "lowest_mixture_of_other_formulas": [{"formula": "BaIrIn2", "space_group": "Cmcm", "share_of_atoms": 0.727, "formation_energy_eV_per_atom": -0.503, "structure_is_from": "the Materials Project"}, {"formula": "BaIr2", "space_group": "P4_332", "share_of_atoms": 0.273, "formation_energy_eV_per_atom": -0.362, "structure_is_by_analogy": true}], "energy_above_that_mixture_meV_per_atom": 39}, "notes_on_the_results": {"notes": ["The relaxed crystal is itself among the listed phases, one from Alexandria.", "No lower state came from starting with parallel or opposed spins.", "Spin–orbit coupling's change in the states at the Fermi level is so large that it may come from a sharp peak in the density of states, and is then unreliable."]}, "run_times": {"relaxation_and_ground_state": ["r²SCAN single point, 10 runs: from 9 s (11 atoms, 5×5×5 k-mesh, light settings) to 33 s (11 atoms, 5×5×5 k-mesh, spin-polarised, light settings) on 4 vCPUs (AMD EPYC), summing to 2.9 min.", "r²SCAN single point, 2 runs (22 atoms, spin-polarised, light settings): 14 s (54 k-points) and 24 s (108 k-points) on 16 vCPUs (AMD EPYC).", "r²SCAN relaxation (11 atoms, 6×6×6 k-mesh, 5 steps): 9 s on 16 vCPUs (AMD EPYC).", "r²SCAN single point with band energies (11 atoms, 6×6×6 k-mesh, bands at 47 k-points): 30 s on 4 vCPUs (AMD EPYC).", "r²SCAN single point with density of states (11 atoms, 4×4×4 k-mesh, 8×8×8 k-mesh for the density of states): 19 s on 4 vCPUs (AMD EPYC).", "r²SCAN+SOC single point with density of states (11 atoms, 4×4×4 k-mesh, 8×8×8 k-mesh for the density of states): 18 s on 16 vCPUs (AMD EPYC).", "Together these used 32 vCPU-minutes."]}}